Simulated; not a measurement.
{"formula": "WMoS4", "space_group": "P-6m2", "property": "Seebeck coefficient against doping and temperature", "of": {"carriers": "electrons"}, "method": {"name": "Boltzmann equation at a constant relaxation time, on HSE06's bands with spin–orbit coupling, as our own script fitted them to its levels and r²SCAN's", "program": "The DFT code and BoltzTraP2 26.3.1", "known_error": "In our tests on 16 doped crystals with gaps under 1 eV in r²SCAN, it missed 66 measured coefficients by 20 μV/K in the median, and nine in ten by under 70."}, "notes": ["BoltzTraP2 interpolated the bands from 127 k-points that symmetry leaves distinct, and misses further points near the edges by about 2 meV.", "Each mass is that of one parabolic band with as many electrons and the same conductivity or Seebeck coefficient.", "While one sign of carrier conducts, the coefficient depends on how the relaxation time changes with energy, and not on its length. The second set of values has scattering in proportion to the density of states, which in doped crystals missed measurements by more, nearly always falling short, and sometimes had the wrong sign.", "Doping only moves the Fermi level in the static crystal's bands, which is crude at 10²¹ per cm³. Phonon drag and polarons are left out, and whether the crystal can be so doped or so heated isn't calculated."], "caution": "Some of these results are doubtful; see the notes after them.", "structure": {"cell": {"a": 3.171, "c": 12.464}, "sites": [["W", "1a", 0, 0, 0], ["Mo", "1d", "1/3", "2/3", 0.5], ["S", "2g", 0, 0, 0.3751], ["S", "2h", "1/3", "2/3", 0.1253]], "relaxed_in": "r²SCAN+rVV10", "starting_structure": "a calculated one from the Alexandria database"}, "values": {"net_doping_per_cm3": [1e+18, 1e+19, 1e+20, 1e+21], "seebeck_coefficient_microvolt_per_K": {"300 K": [-536, -338, -150, -63], "600 K": [-636, -439, -249, -111], "900 K": [-704, -507, -314, -147]}, "seebeck_coefficient_with_scattering_by_density_of_states_microvolt_per_K": {"300 K": [-511, -313, -120, -21], "600 K": [-575, -377, -181, -42], "900 K": [-621, -427, -232, -69]}, "seebeck_coefficient_by_axis_microvolt_per_K": {"a": {"300 K": [-534, -336, -147, -56], "600 K": [-627, -429, -239, -102], "900 K": [-693, -496, -303, -139]}, "c": {"300 K": [-899, -701, -478, -105], "600 K": [-838, -638, -424, -159], "900 K": [-814, -618, -414, -186]}}, "conductivity_over_relaxation_time_1e18_per_ohm_m_s": {"300 K": [0.046, 0.46, 4.4, 38], "600 K": [0.042, 0.42, 4.1, 36], "900 K": [0.038, 0.38, 3.7, 33]}, "conductivity_over_relaxation_time_by_axis_1e18_per_ohm_m_s": {"a": {"300 K": [0.068, 0.68, 6.5, 49], "600 K": [0.06, 0.59, 5.8, 46], "900 K": [0.051, 0.51, 5.0, 42]}, "c": {"300 K": [0.00058, 0.0061, 0.11, 16], "600 K": [0.0054, 0.055, 0.67, 16], "900 K": [0.01, 0.1, 1.1, 15]}}, "undoped_seebeck_coefficient_microvolt_per_K": {"900 K": -71}, "undoped_seebeck_coefficient_with_scattering_by_density_of_states_microvolt_per_K": {"900 K": 431}, "undoped_seebeck_coefficient_by_axis_microvolt_per_K": {"a": {"900 K": -125}, "c": {"900 K": 240}}, "undoped_conductivity_over_relaxation_time_1e18_per_ohm_m_s": {"900 K": 0.002}, "undoped_conductivity_over_relaxation_time_by_axis_1e18_per_ohm_m_s": {"a": {"900 K": 0.0026}, "c": {"900 K": 0.0009}}, "undoped_carriers_of_each_sign_per_cm3": {"900 K": 2.7e+16}, "fermi_level_above_the_conduction_band_bottom_eV": {"300 K": [-0.11, -0.05, 0.03, 0.21], "600 K": [-0.26, -0.14, -0.01, 0.19], "900 K": [-0.44, -0.26, -0.08, 0.16]}, "conductivity_mass_in_electron_masses": {"300 K": [0.61, 0.62, 0.65, 0.74], "600 K": [0.68, 0.68, 0.69, 0.78], "900 K": [0.75, 0.75, 0.76, 0.85]}, "seebeck_mass_in_electron_masses": {"300 K": [1.4, 1.4, 1.3, 2.1], "600 K": [1.5, 1.5, 1.6, 2.0], "900 K": [1.7, 1.7, 1.8, 2.0]}, "highest_power_factor_over_relaxation_time_1e10_W_per_m_K2_s": {"300 K": 15, "600 K": 44, "900 K": 71}, "doping_at_that_power_factor_per_cm3": {"300 K": 1e+21, "600 K": 1e+21, "900 K": 1e+21}, "seebeck_coefficient_at_that_power_factor_microvolt_per_K": {"300 K": -63, "600 K": -111, "900 K": -147}, "with_a_coefficient_of_at_least_100_microvolt_per_K": {"highest_power_factor_over_relaxation_time_1e10_W_per_m_K2_s": {"300 K": 9.8}, "doping_at_that_power_factor_per_cm3": {"300 K": 1e+20}, "seebeck_coefficient_at_that_power_factor_microvolt_per_K": {"300 K": -150}}, "gap_of_these_bands_eV": 1.34}, "ground_state": {"method": "r²SCAN+rVV10", "program": "dft", "energy_above_hull_meV_per_atom": 0, "magnetic_order": "none"}, "notes_on_the_results": {"notes": ["The bands are r²SCAN's, corrected by a fit to HSE06's own levels at 50 k-points. Near the edges the fit misses a point that is left out of it by about 6 meV, on average.", "The bands have a gap of 1.34 eV, against a gap of 0.98 eV in r²SCAN with spin–orbit coupling.", "Within 0.3 eV of their bottom, the conduction bands have minima at K (2 valleys), at a point near k = (0.18, 0.17, 0) (6 valleys, with one spin, 0.11 eV higher) and at a point near k = (0.18, 0.17, 0) (6 valleys, with one spin, 0.14 eV higher). Here k is in the reciprocal axes of the conventional cell. Valleys with a barrier of under 15 meV between them count as one. Where the coupling parts the spins, a valley that is named for a point may lie beside it.", "The undoped values hang on the gap, and the coefficient above all on the assumption that electrons and holes have the same relaxation time. At 900 K the two sets disagree even in its sign, so the bands alone don't settle it. At 900 K they hold only for a perfect crystal, since a real one's defects can outnumber so few carriers. At 300 and 600 K the gap is too wide for the sums to give them.", "The values without an axis are for grains of all orientations side by side. It can conduct under 5% as well along c as it does at best, so the coefficient there is of little use, and a few carriers of the other sign can set it.", "The highest power factor is sought among the dopings of 10¹⁷ to 10²¹ per cm³ that give the coefficient the carriers' own sign, and leave the Fermi level within 0.5 eV of the gap. At 300, 600 and 900 K it is still rising at one of those limits. At 300 K its coefficient is under 100 μV/K in size, so the carriers' own conduction of heat would leave a poor thermoelectric.", "The remaining notes are on the crystal's structure and ground state.", "The crystal's relaxation began in space group P3m1 with 6 atoms in the primitive cell, and ended within 0.03 Å of the higher symmetry of space group P-6m2.", "At its size, the gap in r²SCAN+rVV10 is typically 20 to 40% too narrow, by our tests, and can be under half the real one."]}, "run_times": {"this_property": ["r²SCAN single point, 2 runs (6 atoms): 5 s (98 k-points) and 8 s (432 k-points) on 4 vCPUs (AMD EPYC).", "r²SCAN single point with band energies, 2 runs (6 atoms, 225 k-points): 5 s (bands at 17 k-points) and 13 s (bands at 179 k-points) on 4 vCPUs (AMD EPYC).", "r²SCAN+SOC single point with band energies, 2 runs (6 atoms, 225 k-points): 12 s (bands at 50 k-points) and 15 s (bands at 116 k-points) on 16 vCPUs (AMD EPYC).", "r²SCAN+SOC single point with band energies, 3 runs (6 atoms, 225 k-points): from 13 s (bands at 15 k-points) to 17 s (bands at 16 k-points) on 4 vCPUs (AMD EPYC), summing to 46 s.", "Gaussian-process model of a hybrid's correction to the bands, 3 runs: 1 to 2 s each on 4 vCPUs (AMD EPYC), summing to 4 s.", "HSE06+SOC single point with band energies, 2 runs (6 atoms, 98 k-points, light settings): 68 s (bands at 15 k-points) and 82 s (bands at 19 k-points) on 16 vCPUs (AMD EPYC).", "BoltzTraP2, band interpolation and Boltzmann transport (6 atoms, 10 bands, 127 irreducible k-points): 6 s on 4 vCPUs (AMD EPYC).", "BoltzTraP2, band interpolation and search for valleys (6 atoms, 10 bands, 127 irreducible k-points): 3 s on 4 vCPUs (AMD EPYC).", "Together these used 53 vCPU-minutes."]}}